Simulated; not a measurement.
{"material": "amorphous SiO₂/largely crystalline HfO₂ with an oxide layer of 50% Al and 50% Sn", "family": "dipole layers between amorphous silica and largely crystalline hafnia", "design": {"dopant": "Al", "codopant": "Sn", "share": 50}, "added_cations_1e14_per_cm2": {"Al": 3.63, "Sn": 3.63}, "method": "Learned potentials made this structure. NEP89 quenched the two films, and PET-MAD relaxed them, and then, with every mass set to 25 u, melted the middle of the stack at 5000 K, held it at 3200 K for 4.5 ps, cooled it to 1400 K in 9 ps and then to 100 K, and relaxed it. r²SCAN at 500 eV (PAW, Γ point, dipole correction) then relaxed it for up to 12 steps, towards 0.12 eV/Å. Atoms tagged 0 stayed where the potentials put them, and those tagged 2 moved as one body. The undoped stacks' and crystalline oxides' values were calculated beforehand in the DFT code, with the same PAW files. A threshold shift is the vacuum step of a blank, which is the same stack with a layer of HfO₂, less this stack's.", "check_against_measurements": "This method missed its check: for six elements, differences between mean shifts were 0.32 V off, where 0.25 was allowed and predicting no change gives 0.44. That supports a large change's direction, and not its size. The other quantities are unchecked. Measured with Al alone, in other stacks: +40 mV for each 10¹⁴/cm² (Suarez-Segovia et al., IEEE Electron Device Letters), and +0.12 V for 0.56 nm of its oxide (Zheng et al., IEEE Transactions on Electron Devices, 2022). No measured shift was compared for Sn.", "limits": "There is no silicon channel, gate metal or fixed charge, and the layer was put at the interface by hand. The potentials have no explicit long-range electrostatics. PET-MAD's energies favour large dipoles more than r²SCAN's do, so it probably exaggerates differences between layers. The slab's free faces can set its gap. The melt's height is fixed by an assumed volume for each oxide, which the added thickness mostly repeats.", "note": "This is one small glass. Its step scatters from glass to glass by 0.6 to 1.2 V, depending on the layer, so only the mean of many is a prediction. A state's shares are as the DFT code divides it among the atoms, and another division would give other shares.", "zero_of_the_shifts": "The blank only adds HfO₂ to HfO₂, which should shift nothing, yet its vacuum step lies 0.26 ± 0.05 V from that of the stack with no layer, for an unknown cause. So the zero of these shifts is unsure by about that much, and those from the blank were mostly more negative than the measured ones.", "threshold_shift_of_all_cells_V": {"mean": 0.034, "standard_error": 0.079, "cells": 118, "mean_from_the_stack_with_no_layer": 0.298}, "r2SCAN": {"vacuum_step_hafnia_less_silica_eV": -1.549, "slab_gap_eV": 3.219, "highest_filled_state_shares": {"O": 0.96, "Si": 0.02, "Hf": 0.01, "Al": 0.01, "Sn": 0.01}, "lowest_empty_state_shares": {"O": 0.57, "Si": 0.01, "Hf": 0.07, "Al": 0.02, "Sn": 0.32}, "threshold_shift_V": -0.45, "largest_force_left_eV_per_angstrom": 0.1, "dopants": {"Al": {"effective_coordination_number": 4.24, "oxygen_bond_angstrom": 1.797, "share_of_its_oxygens_on_Si": 0.25, "share_of_its_oxygens_on_Hf": 0.62}, "Sn": {"effective_coordination_number": 4.63, "oxygen_bond_angstrom": 1.998, "share_of_its_oxygens_on_Si": 0.27, "share_of_its_oxygens_on_Hf": 0.6}}, "Si_O_Si_bridges": 44, "oxygens_on_one_Si": 8, "O_O_bonds": 0}, "HSE06_on_that_structure": {"vacuum_step_hafnia_less_silica_eV": -1.659, "slab_gap_eV": 4.362}, "structure_from_the_learned_potentials": {"cell_angstrom": [10.5, 10.5, 29.0], "elements": "O O O O Si O O Si O O O Si O O Si O O Si O O O O O O O O O O Si O Si O Si O O Si O Si O O O O Si O Si O O Si O O Si Si Si O O Si O O O O O Si Si O Si Si O Si Si Si O O O O O O O O O O O Hf Hf O Hf Hf O O O O O O O O O O O O O Hf O Hf O Hf O O O Hf O O O O Hf O O O O O Hf O Hf O Hf Hf Hf Hf Hf Hf Hf Hf O O O Hf Hf O O Hf O O O Hf O Hf Al Al O O Sn O O O O O Al O O O Al Sn O O O Sn O Sn", "tags": "1011110101001111001100110100100110001000100101010101011100000001010010011121111122212121112221212222221212111222111122121121111121221222222211121111111111111111111111", "positions_angstrom": [[1.048, 1.854, 9.998], [8.316, 8.392, 5.498], [6.584, 3.183, 10.688], [0.348, 0.133, 11.824], [10.447, 1.627, 11.186], [6.685, 9.3, 12.809], [6.318, 6.711, 5.319], [4.661, 3.654, 13.662], [1.421, 1.264, 5.573], [6.45, 0.629, 10.334], [6.534, 1.057, 5.998], [5.37, 5.598, 6.011], [4.041, 9.962, 10.247], [4.442, 4.834, 9.517], [8.728, 7.592, 10.75], [8.941, 1.565, 10.536], [9.181, 1.003, 5.639], [1.27, 0.757, 8.87], [4.263, 4.895, 14.608], [7.63, 1.46, 12.646], [0.269, 9.429, 5.774], [5.67, 9.144, 5.806], [7.587, 7.126, 11.77], [3.445, 7.402, 9.33], [2.613, 5.385, 7.614], [5.825, 7.026, 13.805], [7.86, 4.992, 8.175], [8.038, 2.604, 7.356], [4.938, 3.568, 10.492], [3.978, 0.631, 5.774], [2.709, 4.539, 6.23], [9.115, 6.449, 9.739], [3.73, 8.411, 10.624], [3.137, 3.019, 6.527], [5.168, 0.045, 8.071], [8.206, 8.943, 8.398], [1.131, 9.762, 9.505], [0.126, 0.5, 6.157], [1.202, 4.577, 5.638], [2.591, 0.856, 7.943], [0.198, 2.844, 12.213], [9.595, 8.329, 7.819], [6.825, 8.054, 6.08], [4.966, 7.776, 11.427], [2.78, 1.459, 6.442], [4.4, 2.133, 9.81], [8.992, 4.563, 5.836], [6.225, 7.79, 12.49], [10.44, 6.802, 5.845], [3.866, 2.288, 14.161], [10.389, 5.257, 6.318], [0.916, 9.311, 11.03], [3.793, 6.082, 8.455], [10.279, 8.111, 11.327], [9.569, 4.105, 10.355], [7.38, 1.766, 11.044], [3.939, 5.173, 5.342], [8.042, 10.459, 7.833], [7.034, 8.044, 7.709], [0.086, 0.824, 7.769], [4.993, 6.322, 7.411], [9.786, 8.22, 6.204], [7.77, 4.099, 6.826], [8.22, 8.929, 9.991], [9.235, 4.966, 9.045], [4.995, 0.61, 9.598], [6.305, 4.276, 6.167], [5.329, 0.082, 6.448], [9.928, 4.287, 11.983], [7.97, 1.132, 6.721], [10.423, 5.112, 7.953], [2.282, 8.531, 11.454], [3.786, 9.615, 13.678], [9.829, 3.361, 19.936], [5.746, 7.005, 23.627], [10.218, 7.137, 19.964], [4.568, 3.408, 20.072], [6.964, 3.584, 19.204], [4.623, 0.061, 20.024], [4.798, 8.757, 18.146], [8.509, 1.754, 21.864], [1.789, 8.751, 23.253], [4.375, 0.002, 22.154], [1.883, 0.048, 19.828], [9.622, 3.504, 22.154], [5.788, 5.188, 19.581], [5.787, 5.248, 21.671], [9.358, 8.331, 13.673], [9.693, 7.218, 16.41], [8.172, 3.524, 16.126], [8.188, 7.0, 23.679], [2.936, 0.002, 23.677], [3.26, 5.252, 21.865], [2.217, 8.632, 18.229], [0.495, 7.004, 23.625], [2.289, 1.666, 17.98], [5.746, 3.501, 23.628], [0.538, 8.75, 21.668], [2.936, 3.501, 23.681], [1.788, 5.251, 23.253], [8.187, 0.001, 23.677], [7.041, 8.75, 23.254], [1.882, 5.938, 18.429], [1.789, 1.749, 23.253], [1.837, 3.556, 19.593], [0.537, 5.252, 21.667], [9.781, 0.081, 20.095], [0.621, 8.98, 19.47], [7.06, 6.674, 19.38], [3.259, 1.753, 21.864], [8.511, 8.751, 21.864], [8.508, 5.253, 21.863], [8.116, 6.856, 17.446], [0.94, 9.743, 15.518], [7.113, 10.345, 19.998], [10.127, 9.882, 17.926], [8.187, 3.503, 23.681], [5.787, 1.744, 21.671], [3.514, 7.034, 18.061], [0.536, 1.743, 21.669], [3.464, 3.294, 18.42], [6.505, 6.36, 16.445], [7.039, 1.75, 23.255], [6.146, 8.587, 19.567], [3.437, 10.44, 18.355], [0.371, 5.252, 19.475], [0.793, 1.793, 19.481], [8.6, 3.272, 17.979], [4.374, 3.503, 22.157], [6.148, 1.6, 19.552], [2.936, 7.001, 23.678], [5.787, 8.749, 21.671], [7.764, 8.734, 18.244], [9.625, 0.002, 22.152], [7.039, 5.251, 23.255], [3.259, 8.752, 21.864], [0.496, 3.504, 23.623], [4.374, 7.004, 22.154], [5.747, 0.003, 23.626], [0.495, 0.002, 23.625], [10.29, 2.111, 17.609], [8.015, 10.221, 13.895], [3.596, 10.29, 16.24], [9.625, 7.002, 22.152], [5.193, 6.269, 15.215], [10.136, 8.424, 15.279], [4.795, 1.729, 18.059], [4.525, 6.935, 19.977], [2.699, 8.747, 15.074], [9.371, 1.432, 14.57], [7.819, 1.354, 18.237], [3.76, 7.25, 16.004], [4.44, 5.076, 18.016], [8.841, 9.701, 15.683], [0.107, 7.232, 12.987], [6.206, 3.409, 13.926], [9.249, 5.226, 18.211], [4.393, 3.818, 12.016], [8.49, 10.288, 18.797], [4.647, 0.584, 14.7], [6.568, 0.575, 14.997], [1.213, 7.585, 14.315], [0.207, 5.654, 12.293], [10.163, 0.611, 16.272], [8.673, 4.26, 12.974], [8.019, 2.926, 14.249]]}, "structure_after_r2SCAN": {"cell_angstrom": [10.5, 10.5, 29.0], "elements": "O O O O Si O O Si O O O Si O O Si O O Si O O O O O O O O O O Si O Si O Si O O Si O Si O O O O Si O Si O O Si O O Si Si Si O O Si O O O O O Si Si O Si Si O Si Si Si O O O O O O O O O O O Hf Hf O Hf Hf O O O O O O O O O O O O O Hf O Hf O Hf O O O Hf O O O O Hf O O O O O Hf O Hf O Hf Hf Hf Hf Hf Hf Hf Hf O O O Hf Hf O O Hf O O O Hf O Hf Al Al O O Sn O O O O O Al O O O Al Sn O O O Sn O Sn", "tags": "1011110101001111001100110100100110001000100101010101011100000001010010011121111122212121112221212222221212111222111122121121111121221222222211121111111111111111111111", "positions_angstrom": [[0.999, 1.836, 10.014], [8.316, 8.392, 5.498], [6.504, 3.165, 10.648], [0.299, 0.097, 11.817], [10.389, 1.587, 11.194], [6.485, 9.231, 12.659], [6.318, 6.711, 5.319], [4.409, 3.588, 13.574], [1.421, 1.264, 5.573], [6.392, 0.604, 10.299], [6.534, 1.057, 5.998], [5.37, 5.598, 6.011], [3.989, 9.936, 10.24], [4.416, 4.835, 9.498], [8.645, 7.564, 10.737], [8.868, 1.534, 10.58], [9.181, 1.003, 5.639], [1.27, 0.757, 8.87], [3.998, 4.87, 14.45], [7.408, 1.419, 12.617], [0.269, 9.429, 5.774], [5.67, 9.144, 5.806], [7.46, 7.048, 11.684], [3.38, 7.42, 9.258], [2.613, 5.385, 7.614], [5.692, 6.951, 13.738], [7.86, 4.992, 8.175], [8.038, 2.604, 7.356], [4.865, 3.538, 10.436], [3.978, 0.631, 5.774], [2.709, 4.539, 6.23], [9.111, 6.439, 9.745], [3.641, 8.382, 10.578], [3.137, 3.019, 6.527], [5.168, 0.045, 8.071], [8.206, 8.943, 8.398], [1.094, 9.759, 9.502], [0.126, 0.5, 6.157], [1.202, 4.577, 5.638], [2.591, 0.856, 7.943], [0.085, 2.803, 12.238], [9.595, 8.329, 7.819], [6.825, 8.054, 6.08], [4.839, 7.655, 11.353], [2.78, 1.459, 6.442], [4.337, 2.106, 9.756], [8.992, 4.563, 5.836], [6.092, 7.696, 12.406], [10.44, 6.802, 5.845], [3.54, 2.25, 14.054], [10.389, 5.257, 6.318], [0.847, 9.275, 11.014], [3.793, 6.082, 8.455], [10.194, 8.087, 11.333], [9.529, 4.055, 10.323], [7.288, 1.749, 11.011], [3.939, 5.173, 5.342], [8.042, 10.459, 7.833], [7.034, 8.044, 7.709], [0.086, 0.824, 7.769], [4.993, 6.322, 7.411], [9.786, 8.22, 6.204], [7.77, 4.099, 6.826], [8.184, 8.917, 9.989], [9.235, 4.966, 9.045], [4.938, 0.585, 9.581], [6.305, 4.276, 6.167], [5.329, 0.082, 6.448], [9.784, 4.221, 11.962], [7.97, 1.132, 6.721], [10.423, 5.112, 7.953], [2.203, 8.472, 11.407], [3.468, 9.565, 13.59], [9.419, 3.225, 19.808], [5.322, 6.866, 23.487], [9.81, 7.0, 19.812], [4.146, 3.292, 19.927], [6.56, 3.46, 19.096], [4.213, -0.05, 19.892], [4.403, 8.636, 18.032], [8.084, 1.615, 21.725], [1.364, 8.612, 23.113], [3.951, -0.137, 22.014], [1.477, -0.096, 19.705], [9.198, 3.365, 22.014], [5.377, 5.062, 19.443], [5.362, 5.11, 21.531], [9.092, 8.265, 13.604], [9.359, 7.152, 16.346], [7.86, 3.471, 16.024], [7.764, 6.861, 23.539], [2.512, -0.137, 23.538], [2.835, 5.113, 21.726], [1.823, 8.491, 18.094], [0.071, 6.865, 23.485], [1.874, 1.528, 17.859], [5.322, 3.362, 23.489], [0.114, 8.611, 21.528], [2.512, 3.362, 23.541], [1.364, 5.112, 23.113], [7.763, -0.138, 23.538], [6.616, 8.612, 23.115], [1.506, 5.792, 18.307], [1.364, 1.611, 23.114], [1.43, 3.416, 19.481], [0.112, 5.113, 21.527], [9.363, -0.066, 19.968], [0.218, 8.844, 19.33], [6.659, 6.544, 19.266], [2.835, 1.614, 21.725], [8.086, 8.612, 21.724], [8.084, 5.114, 21.723], [7.782, 6.741, 17.368], [0.617, 9.698, 15.43], [6.702, 10.23, 19.858], [9.772, 9.821, 17.81], [7.763, 3.364, 23.541], [5.362, 1.605, 21.531], [3.132, 6.901, 17.911], [0.112, 1.604, 21.529], [3.037, 3.186, 18.282], [6.177, 6.241, 16.372], [6.615, 1.611, 23.115], [5.758, 8.464, 19.438], [3.033, 10.312, 18.249], [-0.012, 5.118, 19.353], [0.388, 1.654, 19.368], [8.206, 3.156, 17.889], [3.949, 3.364, 22.018], [5.735, 1.482, 19.414], [2.512, 6.862, 23.539], [5.363, 8.611, 21.531], [7.399, 8.615, 18.135], [9.201, -0.136, 22.012], [6.615, 5.113, 23.116], [2.835, 8.613, 21.724], [0.072, 3.365, 23.483], [3.95, 6.865, 22.014], [5.322, -0.136, 23.487], [0.071, -0.137, 23.485], [9.912, 2.039, 17.509], [7.7, 10.18, 13.841], [3.256, 10.229, 16.138], [9.2, 6.864, 22.012], [4.921, 6.218, 15.102], [9.803, 8.372, 15.234], [4.38, 1.626, 17.924], [4.104, 6.793, 19.828], [2.391, 8.7, 15.001], [9.095, 1.378, 14.506], [7.417, 1.24, 18.1], [3.47, 7.178, 15.867], [4.055, 4.939, 17.858], [8.517, 9.649, 15.612], [-0.13, 7.181, 12.978], [5.92, 3.252, 13.941], [8.879, 5.096, 18.098], [4.247, 3.747, 11.931], [8.092, 10.178, 18.664], [4.303, 0.546, 14.606], [6.208, 0.437, 14.913], [0.938, 7.513, 14.313], [0.009, 5.597, 12.328], [9.851, 0.555, 16.182], [8.444, 4.163, 12.841], [7.782, 2.894, 14.159]]}, "run_times": ["melt and quench of 2 cells with the learned potential PET-MAD, 64 runs (166 atoms): 2,218 to 4,771 s each on 4 vCPUs (AMD EPYC, Intel Xeon).", "r²SCAN relaxation, 128 runs (166 atoms): 93 to 1,556 s each on 16 vCPUs (AMD EPYC, Intel Xeon).", "HSE06 single point, 4 runs (166 atoms): 420 to 564 s each on 16 vCPUs (AMD EPYC)."]}